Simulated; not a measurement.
{"formula": "MgIrGe2", "space_group": "Cmcm", "property": "plasma frequency and Fermi velocity", "method": {"name": "r²SCAN", "program": "The DFT code and BoltzTraP2 26.3.1", "known_error": "In our tests on 28 metals, its plasma frequencies missed the measured ones by 13% in the median and were mostly too high, most of all in the magnets Fe and FeSn, at 1.7 and 2.6 times the measured."}, "notes": ["BoltzTraP2 interpolated the bands from 1751 irreducible k-points. The sums over the Fermi surface are at 300 K, without spin–orbit coupling. The plasma frequency is Drude's, unscreened. All electrons are taken to have one mean free path λ, which isn't calculated. Correlations that make electrons heavier are left out."], "structure": {"cell": {"a": 3.837, "b": 9.271, "c": 7.485}, "sites": [["Mg", "4c", 0, 0.0724, 0.25], ["Ir", "4c", 0, 0.787, 0.25], ["Ge", "8f", 0, 0.3603, 0.0415]], "relaxed_in": "r²SCAN", "starting_structure": "a calculated one from the Alexandria database"}, "values": {"plasma_frequency_eV": 4.18, "rms_fermi_velocity_1e5_m_per_s": 6.59, "resistivity_times_mean_free_path_1e-16_ohm_m2": 20.3, "lowest_plasma_frequency_eV": 3.72, "highest_plasma_frequency_eV": 4.7, "resistivity_times_mean_free_path_along_best_axis_1e-16_ohm_m2": 17.0, "resistivity_times_mean_free_path_along_worst_axis_1e-16_ohm_m2": 25.5}, "ground_state": {"method": "r²SCAN", "program": "dft", "energy_above_hull_meV_per_atom": 11, "magnetic_order": "none"}, "notes_on_the_results": {"notes": ["The plasma frequency is 4.70 eV along a, 4.06 along c and 3.72 along b, with a root mean square of 4.18. On their own k-mesh, these sums have 0.26 states per eV and atom at the Fermi level.", "The resistivity times λ is 17.0 × 10⁻¹⁶ Ω m² along a, 20.1 along c and 25.5 along b, with a harmonic mean of 20.3."]}, "run_times": {"this_property": ["r²SCAN single point with band energies (8 atoms, 400 k-points, bands at 120 k-points): 19 s on 4 vCPUs (AMD EPYC).", "r²SCAN single point with band energies, 6 runs (8 atoms, 400 k-points): from 12 s (bands at 320 k-points) to 24 s (bands at 1,751 k-points) on 16 vCPUs (AMD EPYC), summing to 89 s.", "BoltzTraP2, band interpolation and Boltzmann transport, 4 runs (8 atoms, 5 bands): from 9 s (684 irreducible k-points) to 28 s (1,751 irreducible k-points) on 4 vCPUs (AMD EPYC), summing to 59 s.", "Together these used 29 vCPU-minutes."]}}